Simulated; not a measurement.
{"formula": "HfTi2InB", "space_group": "P4/mmm", "property": "orbital make-up of the electronic states", "method": {"name": "r²SCAN, with Löwdin's projections of the states", "program": "our DFT code", "known_error": "In our tests on 61 crystals, our DFT code and VASP agreed within 0.05 eV on a centre and 1 point on a share nine times in ten, but another choice of orbitals often changes a share by 10 to 60% of itself, and typically moves a centre by 0.1 eV, or by 0.3 for an early metal's d and 0.7 for a metal's p."}, "notes": ["Our DFT code projects the states on free atoms' orbitals, made orthogonal by Löwdin's method, and our own script averages over energy, so counts and shares are approximate.", "A shell's centre is the mean energy of the middle 80% of its filled states, over all its element's atoms, and its marks are the means around their 10% and 90% points. Its count includes its share of the bonds, so a formally empty shell has one too.", "Energies are from the Fermi level, and states are counted down to −17 eV. A shell may have gaps between its marks, so its centre is a mean and needn't be a level. Weight in a distant band can pull a mark far out, and the centre too.", "Densities of states are of both spins, and are converged to about 5%, except beside narrow peaks and in dips. Those at the Fermi level are averaged over about 0.1 eV, so beside a steep edge they take in its tail.", "The rest of the states lies in shells that aren't named, such as most elements' outer s, or in no orbital, as between the atoms. Most metals' empty p shells aren't projected on, so their neighbours' counts and shares take in part of that weight.", "These states are calculated without spin–orbit coupling, which would split Hf 5d and In 5p."], "caution": "The crystal's structure or ground state is in some doubt; see the notes after the results.", "structure": {"cell": {"a": 4.356, "c": 4.54}, "sites": [["Hf", "1a", 0, 0, 0], ["Ti", "2e", 0, 0.5, 0.5], ["In", "1c", 0.5, 0.5, 0], ["B", "1b", 0, 0, 0.5]], "relaxed_in": "r²SCAN", "starting_structure": "a calculated one from the Alexandria database"}, "values": {"filled_shells": {"Hf 5d": {"electrons_per_atom": 3.1, "centre_eV": -2.38, "lower_mark_eV": -6.0, "upper_mark_eV": -0.6}, "Ti 3d": {"electrons_per_atom": 2.8, "centre_eV": -1.73, "lower_mark_eV": -4.7, "upper_mark_eV": -0.3}, "In 5s": {"electrons_per_atom": 1.2, "centre_eV": -6.15, "lower_mark_eV": -7.2, "upper_mark_eV": -4.2}, "In 5p": {"electrons_per_atom": 2.7, "centre_eV": -2.22, "lower_mark_eV": -4.8, "upper_mark_eV": -1.3}, "B 2p": {"electrons_per_atom": 2.7, "centre_eV": -2.58, "lower_mark_eV": -4.6, "upper_mark_eV": -1.2}}, "states_at_the_fermi_level_per_eV_per_atom": 0.27, "mean_states_per_eV_per_atom_in_ranges_from_the_fermi_level": {"−1.5 to 0 eV": 0.61, "−0.3 to 0 eV": 0.46, "0 to 0.3 eV": 0.51, "0 to 1.5 eV": 0.88}, "shares_at_the_fermi_level_percent": {"Ti 3d": 70, "Hf 5d": 24, "B 2p": 2, "In 5p": 1, "the rest": 4}, "states_at_the_fermi_level_per_eV_per_atom_of_its_element": {"Hf 5d": 0.32, "Ti 3d": 0.47, "In 5s": 0.0, "In 5p": 0.008, "B 2p": 0.032}}, "ground_state": {"method": "r²SCAN", "program": "our DFT code", "energy_above_hull_meV_per_atom": 35, "magnetic_order": "antiferromagnetic"}, "notes_on_the_results": {"notes": ["Within 1.5 eV of the Fermi level the density of states, per eV and atom and averaged over about 0.1 eV, is highest (1.78) at the lower end of that range. Within 1.5 eV of the Fermi level it is lowest (0.24) at −0.90 eV.", "The remaining notes are on the crystal's structure and ground state.", "Only some starts reach its moments, and DFT often gives such a metal moments that the real one lacks, so this one's may not be real.", "In its magnetic order, a distortion strains the crystal by up to 0.3%, which is averaged out in the structure that is given."]}, "run_times": {"this_property": ["Our DFT code, r²SCAN single point with density of states (10 atoms, 8×8×8 k-mesh, 15×15×15 k-mesh for the density of states, spin-polarised): 68 s on 16 vCPUs (AMD EPYC)."]}}